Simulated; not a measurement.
{"material": "amorphous SiO₂/largely crystalline HfO₂ with an oxide layer of 75% Nd and 25% In", "family": "dipole layers between amorphous silica and largely crystalline hafnia", "design": {"dopant": "In", "codopant": "Nd", "share": 75}, "added_cations_1e14_per_cm2": {"In": 1.81, "Nd": 5.44}, "method": "Learned potentials made this structure. NEP89 quenched the two films, and PET-MAD relaxed them, and then, with every mass set to 25 u, melted the middle of the stack at 5000 K, held it at 3200 K for 4.5 ps, cooled it to 1400 K in 9 ps and then to 100 K, and relaxed it. r²SCAN in our DFT code at 500 eV (PAW, Γ point, dipole correction) then relaxed it for up to 12 steps, towards 0.12 eV/Å. Atoms tagged 0 stayed where the potentials put them, and those tagged 2 moved as one body. The undoped stacks' and crystalline oxides' values were calculated beforehand in our DFT code, with the same PAW files. A threshold shift is the vacuum step of a blank, which is the same stack with a layer of HfO₂, less this stack's. The learned potential is poor for open 4f shells, so it melted La in place of Nd, and only the DFT relaxation tells the two apart. There Nd is trivalent, with its 4f electrons held in the core, so their levels are left out of the gap.", "check_against_measurements": "This method missed its check: for six elements, differences between mean shifts were 0.32 V off, where 0.25 was allowed and predicting no change gives 0.44. That supports a large change's direction, and not its size. The other quantities are unchecked. No measured shift was compared for In. No measured shift was compared for Nd.", "limits": "There is no silicon channel, gate metal or fixed charge, and the layer was put at the interface by hand. The potentials have no explicit long-range electrostatics. PET-MAD's energies favour large dipoles more than r²SCAN's do, so it probably exaggerates differences between layers. The slab's free faces can set its gap. The melt's height is fixed by an assumed volume for each oxide, which the added thickness mostly repeats.", "note": "This is one small glass. Its step scatters from glass to glass by 0.6 to 1.2 V, depending on the layer, so only the mean of many is a prediction. A state's shares are as our DFT code divides it among the atoms, and another division would give other shares.", "caution": "Some of these results are doubtful; see the notes after them.", "zero_of_the_shifts": "The blank only adds HfO₂ to HfO₂, which should shift nothing, yet its vacuum step lies 0.26 ± 0.05 V from that of the stack with no layer, for an unknown cause. So the zero of these shifts is unsure by about that much, and those from the blank were mostly more negative than the measured ones.", "threshold_shift_of_all_cells_V": {"mean": -0.506, "standard_error": 0.07, "cells": 128, "mean_from_the_stack_with_no_layer": -0.242}, "r2SCAN": {"vacuum_step_hafnia_less_silica_eV": -1.139, "slab_gap_eV": 3.151, "highest_filled_state_shares": {"O": 0.95, "Si": 0.0, "Hf": 0.01, "In": 0.0, "Nd": 0.03}, "lowest_empty_state_shares": {"O": 0.55, "Si": 0.05, "Hf": 0.01, "In": 0.34, "Nd": 0.05}, "threshold_shift_V": -0.538, "largest_force_left_eV_per_angstrom": 0.087, "dopants": {"In": {"effective_coordination_number": 4.72, "oxygen_bond_angstrom": 2.117, "share_of_its_oxygens_on_Si": 0.5, "share_of_its_oxygens_on_Hf": 0.6}, "Nd": {"effective_coordination_number": 5.35, "oxygen_bond_angstrom": 2.375, "share_of_its_oxygens_on_Si": 0.67, "share_of_its_oxygens_on_Hf": 0.38}}, "Si_O_Si_bridges": 38, "oxygens_on_one_Si": 20, "O_O_bonds": 0}, "structure_from_the_learned_potentials": {"cell_angstrom": [10.5, 10.5, 29.0], "elements": "O O O O Si O O Si Si Si O O Si O O O O Si Si O O O O O Si Si O Si O O O O O Si Si Si O Si Si Si Si O O O O O O Si O O O O O O O O O O Si Si Si O O Si O O Si O O O Si O O O Hf O O Hf O O O Hf O O Hf O Hf Hf O O O O Hf Hf Hf O O O Hf Hf O O O O O O O Hf Hf Hf Hf O O Hf Hf O O O O Hf O O Hf Hf O Hf O Hf O O O Hf O O O O O O Hf O O O O O O O O In Nd O In Nd Nd O O O Nd O O O O Nd O Nd", "tags": "01001011111001110110111010011010100000000111001001101010000100000110111021211212122221222112111221122222221111111222111112112112121212122222121111111111111111111111", "positions_angstrom": [[6.782, 2.084, 7.298], [1.028, 5.512, 10.358], [2.41, 1.189, 8.095], [6.141, 0.869, 5.058], [2.934, 9.242, 10.594], [6.708, 7.78, 6.326], [7.412, 7.307, 18.298], [0.086, 2.013, 10.8], [0.365, 4.489, 9.331], [9.346, 0.312, 19.226], [1.261, 3.365, 8.578], [4.824, 8.987, 5.179], [7.979, 6.825, 6.744], [4.908, 1.56, 12.287], [4.917, 5.726, 9.89], [6.54, 7.813, 9.876], [10.348, 5.186, 7.98], [2.41, 2.428, 9.151], [8.105, 7.285, 9.634], [9.706, 1.882, 7.7], [1.694, 1.847, 10.517], [9.591, 6.511, 15.542], [8.202, 5.781, 10.163], [5.014, 4.557, 7.495], [5.363, 0.513, 11.104], [10.426, 5.354, 6.364], [1.465, 5.712, 5.912], [9.514, 1.577, 13.685], [2.116, 9.166, 9.193], [2.702, 5.34, 8.19], [9.955, 3.467, 10.348], [10.083, 3.88, 5.808], [0.022, 1.77, 12.377], [9.359, 0.531, 8.534], [7.016, 2.098, 5.685], [4.957, 0.007, 5.786], [5.346, 5.989, 5.236], [6.513, 0.741, 8.155], [1.21, 9.049, 7.818], [5.143, 7.518, 5.846], [9.977, 2.309, 6.154], [9.103, 8.237, 10.584], [8.114, 8.202, 13.899], [8.682, 2.962, 13.859], [9.336, 6.486, 5.869], [7.905, 10.429, 8.173], [3.95, 10.496, 10.525], [2.366, 6.455, 7.063], [0.948, 1.643, 5.819], [1.719, 2.839, 17.939], [6.142, 1.056, 9.744], [7.331, 5.355, 6.934], [1.924, 9.264, 11.855], [8.602, 1.874, 5.345], [3.73, 3.36, 9.405], [1.222, 7.476, 7.608], [6.362, 3.542, 5.285], [3.753, 7.246, 6.709], [2.174, 0.802, 6.499], [5.324, 7.087, 10.711], [5.979, 4.816, 6.214], [10.334, 9.829, 8.093], [5.356, 10.391, 7.384], [4.13, 4.898, 8.811], [1.809, 9.721, 6.471], [5.838, 6.572, 12.142], [5.028, 2.431, 13.696], [3.577, 0.885, 5.678], [9.616, 0.874, 10.106], [3.919, 7.916, 10.746], [8.576, 6.662, 14.264], [8.545, 7.534, 8.064], [7.591, 5.596, 22.116], [9.528, 4.11, 19.46], [2.339, 6.715, 22.412], [2.654, 0.211, 16.479], [6.233, 9.887, 11.896], [9.341, 1.463, 22.414], [5.666, 9.554, 19.749], [7.588, 8.122, 21.924], [0.394, 6.901, 18.036], [4.089, 4.131, 23.512], [4.081, 2.874, 21.929], [5.839, 8.087, 23.875], [2.338, 1.466, 22.414], [4.385, 7.481, 18.067], [5.841, 6.713, 22.407], [4.088, 9.38, 23.51], [2.342, 5.281, 23.942], [8.446, 0.391, 13.295], [2.305, 4.909, 16.03], [0.586, 8.121, 21.926], [7.539, 8.501, 19.838], [3.898, 8.868, 16.317], [2.075, 0.803, 18.23], [5.842, 5.279, 23.936], [0.587, 2.872, 21.931], [2.33, 9.41, 19.179], [5.948, 0.688, 18.469], [5.84, 1.464, 22.412], [9.34, 2.836, 23.884], [2.337, 8.088, 23.882], [5.839, 0.028, 23.939], [2.34, 0.03, 23.94], [4.089, 0.349, 22.12], [7.589, 2.871, 21.928], [5.902, 4.368, 20.013], [3.472, 3.495, 16.627], [7.588, 3.238, 19.666], [0.91, 3.274, 19.813], [3.986, 8.312, 19.826], [2.369, 7.08, 20.322], [7.422, 4.764, 17.978], [0.589, 9.377, 23.511], [7.59, 9.376, 23.509], [9.34, 0.026, 23.94], [4.047, 9.752, 14.452], [5.227, 7.666, 15.395], [5.767, 7.016, 20.275], [1.15, 6.487, 15.714], [9.324, 6.986, 20.271], [7.59, 0.347, 22.122], [4.114, 3.231, 19.844], [5.739, 5.888, 18.554], [9.338, 8.085, 23.878], [0.682, 7.983, 19.729], [2.281, 1.667, 20.234], [7.591, 4.13, 23.509], [6.087, 1.724, 14.72], [9.338, 5.279, 23.938], [3.581, 2.488, 14.517], [0.59, 4.128, 23.515], [0.072, 0.593, 18.244], [5.838, 2.839, 23.88], [5.868, 1.814, 20.263], [0.59, 0.345, 22.121], [0.591, 5.594, 22.122], [2.338, 2.838, 23.886], [9.341, 6.712, 22.409], [4.081, 8.124, 21.926], [9.157, 1.612, 20.202], [4.088, 5.598, 22.121], [0.052, 1.118, 14.813], [7.881, 10.282, 18.68], [9.637, 9.421, 20.024], [5.612, 3.859, 13.207], [5.149, 4.327, 15.911], [9.111, 5.946, 18.38], [4.671, 5.922, 14.163], [4.16, 4.552, 18.248], [8.216, 9.317, 12.027], [2.176, 0.472, 14.07], [6.351, 9.842, 14.6], [7.216, 2.2, 17.988], [5.499, 10.098, 16.884], [4.154, 1.853, 18.203], [0.747, 7.07, 11.874], [2.412, 4.317, 20.25], [7.33, 5.627, 14.45], [2.108, 8.087, 16.113], [1.747, 6.515, 13.834], [7.698, 4.636, 12.078], [9.32, 6.132, 12.902], [7.308, 3.523, 15.768]]}, "structure_after_r2SCAN": {"cell_angstrom": [10.5, 10.5, 29.0], "elements": "O O O O Si O O Si Si Si O O Si O O O O Si Si O O O O O Si Si O Si O O O O O Si Si Si O Si Si Si Si O O O O O O Si O O O O O O O O O O Si Si Si O O Si O O Si O O O Si O O O Hf O O Hf O O O Hf O O Hf O Hf Hf O O O O Hf Hf Hf O O O Hf Hf O O O O O O O Hf Hf Hf Hf O O Hf Hf O O O O Hf O O Hf Hf O Hf O Hf O O O Hf O O O O O O Hf O O O O O O O O In Nd O In Nd Nd O O O Nd O O O O Nd O Nd", "tags": "01001011111001110110111010011010100000000111001001101010000100000110111021211212122221222112111221122222221111111222111112112112121212122222121111111111111111111111", "positions_angstrom": [[6.782, 2.084, 7.298], [1.056, 5.517, 10.345], [2.41, 1.189, 8.095], [6.141, 0.869, 5.058], [2.91, 9.347, 10.578], [6.708, 7.78, 6.326], [7.346, 7.766, 17.752], [0.075, 2.072, 10.742], [0.399, 4.509, 9.315], [9.275, 0.76, 18.72], [1.286, 3.38, 8.547], [4.824, 8.987, 5.179], [7.979, 6.825, 6.744], [4.886, 1.805, 12.083], [4.864, 5.824, 9.844], [6.466, 7.94, 9.726], [10.348, 5.186, 7.98], [2.425, 2.44, 9.133], [8.035, 7.403, 9.603], [9.706, 1.882, 7.7], [1.683, 1.874, 10.489], [9.51, 6.762, 15.406], [8.159, 5.907, 10.114], [5.014, 4.557, 7.495], [5.319, 0.65, 11.031], [10.426, 5.354, 6.364], [1.465, 5.712, 5.912], [9.49, 1.833, 13.607], [2.114, 9.173, 9.175], [2.702, 5.34, 8.19], [9.939, 3.498, 10.268], [10.083, 3.88, 5.808], [0.053, 1.893, 12.324], [9.359, 0.531, 8.534], [7.016, 2.098, 5.685], [4.957, 0.007, 5.786], [5.346, 5.989, 5.236], [6.513, 0.741, 8.155], [1.21, 9.049, 7.818], [5.143, 7.518, 5.846], [9.977, 2.309, 6.154], [9.016, 8.401, 10.511], [8.08, 8.518, 13.792], [8.703, 3.257, 13.683], [9.336, 6.486, 5.869], [7.905, 10.429, 8.173], [3.91, 10.608, 10.467], [2.366, 6.455, 7.063], [0.948, 1.643, 5.819], [1.656, 3.298, 17.439], [6.128, 1.141, 9.689], [7.331, 5.355, 6.934], [1.834, 9.423, 11.771], [8.602, 1.874, 5.345], [3.744, 3.369, 9.413], [1.222, 7.476, 7.608], [6.362, 3.542, 5.285], [3.753, 7.246, 6.709], [2.174, 0.802, 6.499], [5.296, 7.208, 10.611], [5.979, 4.816, 6.214], [10.334, 9.829, 8.093], [5.356, 10.391, 7.384], [4.13, 4.898, 8.811], [1.809, 9.721, 6.471], [5.89, 6.734, 12.014], [4.995, 2.704, 13.46], [3.577, 0.885, 5.678], [9.601, 0.888, 10.113], [3.9, 8.035, 10.752], [8.508, 6.971, 14.11], [8.545, 7.534, 8.064], [7.537, 6.058, 21.603], [9.481, 4.59, 18.931], [2.285, 7.177, 21.899], [2.615, 0.646, 16.046], [6.218, 10.064, 11.832], [9.287, 1.926, 21.901], [5.619, 10.006, 19.289], [7.535, 8.584, 21.411], [0.444, 7.303, 17.596], [4.035, 4.594, 22.999], [4.027, 3.337, 21.416], [5.786, 8.55, 23.362], [2.285, 1.928, 21.901], [4.294, 7.888, 17.589], [5.788, 7.176, 21.894], [4.035, 9.843, 22.997], [2.288, 5.743, 23.429], [8.385, 0.687, 13.192], [2.447, 5.429, 15.574], [0.532, 8.584, 21.413], [7.5, 8.927, 19.313], [3.789, 9.268, 15.877], [1.992, 1.239, 17.767], [5.789, 5.742, 23.423], [0.534, 3.334, 21.418], [2.291, 9.863, 18.683], [5.878, 1.124, 18.019], [5.787, 1.926, 21.899], [9.286, 3.299, 23.371], [2.283, 8.55, 23.369], [5.786, 0.49, 23.426], [2.287, 0.492, 23.427], [4.035, 0.811, 21.607], [7.535, 3.334, 21.415], [5.855, 4.823, 19.527], [3.394, 3.865, 16.209], [7.553, 3.712, 19.182], [0.85, 3.75, 19.313], [3.949, 8.758, 19.329], [2.325, 7.547, 19.828], [7.37, 5.195, 17.51], [0.536, 9.839, 22.998], [7.536, 9.838, 22.996], [9.287, 0.489, 23.428], [4.008, 10.158, 14.052], [5.123, 8.043, 14.988], [5.724, 7.463, 19.756], [1.124, 6.888, 15.378], [9.254, 7.438, 19.732], [7.537, 0.809, 21.609], [4.06, 3.689, 19.364], [5.666, 6.304, 18.047], [9.285, 8.547, 23.365], [0.644, 8.439, 19.235], [2.222, 2.132, 19.733], [7.538, 4.592, 22.996], [6.025, 2.017, 14.515], [9.285, 5.741, 23.425], [3.51, 2.841, 14.19], [0.537, 4.591, 23.002], [0.004, 1.057, 17.752], [5.785, 3.302, 23.367], [5.812, 2.272, 19.776], [0.537, 0.808, 21.608], [0.538, 6.056, 21.609], [2.285, 3.301, 23.373], [9.288, 7.175, 21.896], [4.027, 8.586, 21.413], [9.084, 2.063, 19.695], [4.035, 6.06, 21.608], [0.015, 1.388, 14.737], [7.82, 10.718, 18.166], [9.585, 9.875, 19.516], [5.615, 4.116, 12.973], [5.123, 4.674, 15.585], [9.065, 6.429, 17.768], [4.612, 6.186, 13.917], [4.066, 5.004, 17.814], [8.243, 9.608, 11.92], [2.096, 0.833, 13.751], [6.293, 10.134, 14.342], [7.174, 2.627, 17.529], [5.384, 10.46, 16.509], [4.094, 2.297, 17.739], [0.607, 7.271, 11.587], [2.343, 4.777, 19.769], [7.271, 5.927, 14.272], [1.96, 8.586, 15.598], [1.611, 6.838, 13.49], [7.668, 4.891, 12.044], [9.27, 6.451, 12.764], [7.223, 3.837, 15.465]]}, "notes_on_the_results": {"known_limit": "Where our DFT code holds a lanthanide's 4f shell in the core, it uses pslibrary's PAW files with an added f projector. That projector was set by agreement with VASP, so a repeat in VASP isn't wholly independent. "}, "run_times": ["melt and quench of 2 cells with the learned potential PET-MAD, 64 runs (164 atoms): 2,383 to 6,488 s each on 4 vCPUs (AMD EPYC, Intel Xeon).", "r²SCAN relaxation in our DFT code, 128 runs (164 atoms): 178 to 1,226 s each on 16 vCPUs (AMD EPYC, Intel Xeon).", "HSE06 single point in our DFT code, 4 runs (164 atoms): 500 to 1,017 s each on 16 vCPUs (AMD EPYC, Intel Xeon)."]}